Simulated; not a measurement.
{"formula": "Sc4AgGa2Al", "space_group": "R-3m", "property": "orbital make-up of the electronic states", "method": {"name": "r²SCAN, with Löwdin's projections of the states", "program": "our DFT code", "known_error": "In our tests on 61 crystals, our DFT code and VASP agreed within 0.05 eV on a centre and 1 point on a share nine times in ten, but another choice of orbitals often changes a share by 10 to 60% of itself, and typically moves a centre by 0.1 eV, or by 0.3 for an early metal's d and 0.7 for a metal's p."}, "notes": ["Our DFT code projects the states on free atoms' orbitals, made orthogonal by Löwdin's method, and our own script averages over energy, so counts and shares are approximate.", "A shell's centre is the mean energy of the middle 80% of its filled states, over all its element's atoms, and its marks are the means around their 10% and 90% points. Its count includes its share of the bonds, so a formally empty shell has one too.", "Energies are from the Fermi level, and states are counted down to −12 eV, or −17 for Sc 3d, Ga 4s, Ga 4p and Al 3p. A shell may have gaps between its marks, so its centre is a mean and needn't be a level. Weight in a distant band can pull a mark far out, and the centre too.", "Densities of states are of both spins, and are converged to about 5%, except beside narrow peaks and in dips. Those at the Fermi level are averaged over about 0.1 eV, so beside a steep edge they take in its tail.", "The rest of the states lies in shells that aren't named, such as most elements' outer s, or in no orbital, as between the atoms. Most metals' empty p shells aren't projected on, so their neighbours' counts and shares take in part of that weight.", "The d shell of Sc is wide enough to take in part of the neighbours' states, so its weight in the filled states and at the Fermi level can be too high."], "values": {"filled_shells": {"Sc 3d": {"electrons_per_atom": 1.9, "centre_eV": -1.87, "lower_mark_eV": -5.4, "upper_mark_eV": -0.2}, "Ag 4d": {"electrons_per_atom": 9.7, "centre_eV": -5.43, "lower_mark_eV": -5.7, "upper_mark_eV": -4.8}, "Ga 4s": {"electrons_per_atom": 1.3, "centre_eV": -6.7, "lower_mark_eV": -8.0, "upper_mark_eV": -3.5}, "Ga 4p": {"electrons_per_atom": 2.7, "centre_eV": -2.5, "lower_mark_eV": -5.3, "upper_mark_eV": -0.9}, "Al 3p": {"electrons_per_atom": 2.4, "centre_eV": -2.62, "lower_mark_eV": -6.4, "upper_mark_eV": -0.7}}, "states_at_the_fermi_level_per_eV_per_atom": 0.7, "mean_states_per_eV_per_atom_in_ranges_from_the_fermi_level": {"−1.5 to 0 eV": 0.52, "−0.3 to 0 eV": 0.59, "0 to 0.3 eV": 0.81, "0 to 1.5 eV": 1.04}, "shares_at_the_fermi_level_percent": {"Sc 3d": 76, "Ga 4p": 8, "Al 3p": 6, "Ag 4d": 3, "Ga 4s": 1, "the rest": 7}, "states_at_the_fermi_level_per_eV_per_atom_of_its_element": {"Sc 3d": 1.06, "Ag 4d": 0.17, "Ga 4s": 0.02, "Ga 4p": 0.21, "Al 3p": 0.36}}, "structure": {"cell": {"a": 4.765, "c": 23.43}, "sites": [["Sc", "6c", 0, 0, 0.1246], ["Sc", "6c", 0, 0, 0.375], ["Ag", "3a", 0, 0, 0], ["Ga", "6c", 0, 0, 0.2515], ["Al", "3b", 0, 0, 0.5]], "relaxed_in": "r²SCAN", "starting_structure": "a calculated one from the Alexandria database"}, "ground_state": {"method": "r²SCAN", "program": "our DFT code", "energy_above_hull_meV_per_atom": 52, "magnetic_order": "none"}, "notes_on_the_results": {"notes": ["Within 1.5 eV of the Fermi level the density of states, per eV and atom and averaged over about 0.1 eV, is highest (1.50) at +1.45 eV. Within 1.5 eV of the Fermi level it is lowest (0.42) at −0.65 eV."]}, "run_times": {"this_property": ["Our DFT code, r²SCAN single point with density of states (8 atoms, 9×9×9 k-mesh, 16×16×16 k-mesh for the density of states): 24 s on 16 vCPUs (AMD EPYC)."]}}